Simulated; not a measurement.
{"formula": "C15H16N4O4", "space_group": "C222_1", "property": "spin–orbit splittings at the band edges", "method": {"name": "r²SCAN with spin–orbit coupling", "program": "dft", "known_error": "In our tests on 11 semiconductors with no atom heavier than tellurium, r²SCAN's split-off energies were typically 5% under the measured ones (in Carrier and Wei, arXiv:cond-mat/0403409), while its gaps are usually too narrow, and its spin splittings have had only one test against measurement (Sakano et al., arXiv:1205.3005)."}, "notes": ["The bands, and so the gap, were made self-consistent with spin–orbit coupling, with no atom moved.", "Coordinates of k are in the reciprocal axes of the conventional cell.", "The remaining notes are on the crystal's structure and ground state.", "In a crystal of molecules, the gap in r²SCAN+rVV10 was typically 35 to 45% narrower than by G₀W₀ in our tests."], "structure": {"cell": {"a": 4.522, "b": 11.986, "c": 26.071}, "sites": [["C", "4b", 0, 0.1797, 0.25], ["C", "8c", -0.0186, 0.245, 0.8436], ["C", "8c", 0.0785, 0.2413, 0.4485], ["C", "8c", 0.103, 0.1264, 0.456], ["C", "8c", 0.0603, 0.0527, 0.0736], ["C", "8c", 0.112, 0.2814, 0.0887], ["C", "8c", 0.2202, 0.2912, 0.6193], ["C", "8c", 0.2509, 0.4074, 0.6117], ["H", "8c", 0.0225, 0.4409, 0.8352], ["H", "8c", 0.0035, 0.1541, 0.842], ["H", "8c", 0.045, 0.0368, 0.9321], ["H", "8c", 0.2076, 0.298, 0.4718], ["H", "8c", 0.1449, 0.3277, 0.2817], ["H", "8c", 0.1729, 0.5032, 0.2471], ["H", "8c", 0.2524, 0.0948, 0.4851], ["H", "8c", 0.1297, 0.3703, 0.0955], ["O", "4b", 0, 0.0763, 0.25], ["O", "4b", 0, 0.4542, 0.25], ["O", "8c", 0.1022, 0.4822, 0.6401], ["N", "8c", 0.1354, 0.3086, 0.8137], ["N", "8c", 0.1755, 0.2426, 0.2811]], "relaxed_in": "r²SCAN+rVV10", "starting_structure": "a measured one from the Crystallography Open Database"}, "values": {"r²SCAN_gap_without_the_coupling_eV": 2.52, "r²SCAN_gap_with_the_coupling_eV": 2.52, "valence_top_at": "near k = (0.5, 0, 0)", "conduction_bottom_at": "Γ", "valence_spin_splitting_meV": 0, "conduction_spin_splitting_meV": 0, "conduction_spin_splitting_coefficient_α_eV_Å": "under 0.05"}, "ground_state": {"method": "r²SCAN+rVV10", "program": "dft", "energy_above_hull_meV_per_atom": 229, "magnetic_order": "none"}, "notes_on_the_results": {"notes": ["Without the coupling, neither edge is a threefold level that lies clear of the other bands, so no split-off energy is given.", "Spins at the valence edge: the band's two branches lie within 1 meV of each other. The edge is a valley away from the k-points at which time reversal makes them meet, so it has no linear coefficient.", "Spins at the conduction edge: the band's two branches lie within 1 meV of each other. Near Γ they have no splitting that is linear in k, or one with a coefficient under 0.05 eV Å.", "The remaining notes are on the crystal's structure and ground state.", "Its volume ends 7% smaller than in the measured structure from which it began. The calculation leaves out thermal and zero-point expansion."]}, "run_times": {"this_property": ["r²SCAN single point, 2 runs (78 atoms): 21 s (25 k-points) and 47 s (96 k-points) on 16 vCPUs (Intel Xeon).", "r²SCAN single point with band energies, 3 runs (78 atoms, 25 k-points): from 16 s (bands at 10 k-points) to 70 s (bands at 39 k-points) on 16 vCPUs (Intel Xeon), summing to 2.1 min.", "r²SCAN+SOC single point with band energies (78 atoms, 25 k-points, with a search for the band edges over many further k-points): 3.6 min on 16 vCPUs (Intel Xeon).", "Together these used 1.8 vCPU-hours."]}}